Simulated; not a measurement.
{"material": "amorphous Sn₆₀In₄₀ oxide", "family": "amorphous oxide semiconductors", "design": {"base": "Sn", "second": "In", "second_percent": 40, "third": null, "third_percent": 0, "fourth": null, "fourth_percent": 0}, "nominal_atomic_percent": {"In": 14.29, "O": 64.29, "Sn": 21.43}, "method": "One cell of this glass, which learned potentials quenched from the melt and DFT then relaxed. One cell's values scatter about the glass's. Springs kept the hot anions from pairing. So fast a quench leaves more disorder than a real glass has, and the composition may really crystallise or unmix. VASP then calculated the cells in r²SCAN+rVV10 at one k-point, without spin. A learned potential proposes how the ions follow a strain or a field, and directions in which it slides are pinned. That can leave one cell's modulus a fifth too high. The moduli are Voigt's averages, an upper bound. Neighbours are counted within 1.32 times the cation's usual distance to its three nearest anions, and their means are over the cations. The mean bond length averages each kind of bond's median. The formation energy is from the elements' crystals and molecules, with no correction. The electrons' responses are plain r²SCAN's. The spectrum is of independent electrons on a finer mesh, with the empty bands raised by HSE06's shift. Tauc's line is fitted where α is 30,000 to 200,000 per cm, and no gap is given where it ends well below the cells' lowest transitions. The index is at 633 nm, from ε∞ in a finite field, with that spectrum's dispersion.", "check_against_measurements": {"summary": "Against measurements on dense films and bulk glasses of oxides and oxynitrides, this method's mean error, and its root-mean-square error in a change, were: density 1% low and 5% (45 cases); Young's modulus 18% low and 21% (29 cases); index 1% high and 3% (34 cases); dielectric constant κ 3% low and 37% (76 cases); Tauc gap 13% low and 23% (31 cases, and 1 with no value). Over amorphous materials of all sorts, they were 1% high and 2% for 50 bond lengths, and 1% high and 13% for 53 coordination numbers. No formation energy or thermal conductivity was compared.", "properties": {"density": {"bar": "met", "least_change_taken_as_resolved": "12%"}, "Young's modulus": {"bar": "missed, with an error in a change of 21% (23% among films), against a bar of 11% and 64% for predicting no change", "least_change_taken_as_resolved": "26%"}, "refractive index": {"bar": "missed, with an error in a change of 4.1% among films, against a bar of 3.5% and 19% for predicting no change", "least_change_taken_as_resolved": "7%"}, "dielectric constant κ": {"bar": "missed, with an error in a change of 37% (45% among films), against a bar of 15% and 90% for predicting no change", "least_change_taken_as_resolved": "57%"}, "mean bond length": {"bar": "missed, with an error in a change of 2.7% among films, against a bar of 2% and 22% for predicting no change", "least_change_taken_as_resolved": "4%"}, "mean coordination number": {"bar": "missed, with an error in a change of 13% (15% among films), against a bar of 10% and 69% for predicting no change", "least_change_taken_as_resolved": "17%"}}}, "atoms_in_the_cell": {"In": 14, "O": 63, "Sn": 21}, "density_g_per_cm3": 6.782, "youngs_modulus_gpa": 134.579, "mean_coordination": 5.714, "mean_bond_length_angstrom": 2.096, "formation_energy_ev_per_atom": -1.771, "bulk_modulus_gpa": 118.745, "shear_modulus_gpa": 51.322, "failures": [], "structure_from_the_learned_potential": {"cubic_cell_side_angstrom": 10.772, "positions_angstrom": {"In": [[7.684, 4.772, 0.64], [1.828, 0.209, 6.569], [1.833, 2.178, 10.704], [4.784, 3.207, 10.0], [7.708, 7.849, 3.233], [2.04, 0.247, 2.807], [9.809, 9.911, 5.4], [4.515, 8.965, 0.776], [10.383, 3.196, 5.947], [7.657, 4.617, 3.93], [4.544, 5.636, 6.064], [1.514, 6.921, 8.198], [7.457, 1.244, 5.0], [2.696, 5.883, 0.527]], "O": [[5.781, 8.488, 2.419], [0.905, 7.424, 6.276], [8.918, 7.927, 5.925], [3.594, 2.709, 0.901], [6.015, 5.637, 4.643], [6.484, 2.715, 3.371], [8.008, 10.437, 6.281], [9.01, 1.201, 1.575], [2.92, 2.188, 3.748], [7.198, 0.038, 3.313], [9.188, 6.312, 3.475], [9.906, 9.461, 10.295], [6.794, 2.598, 6.411], [0.212, 3.779, 4.01], [1.407, 2.26, 6.524], [0.474, 4.654, 7.463], [4.175, 3.396, 6.49], [8.901, 7.915, 1.314], [0.028, 2.815, 9.851], [1.033, 1.978, 1.931], [1.085, 10.099, 4.756], [4.907, 10.355, 10.029], [7.293, 10.3, 0.607], [4.586, 5.239, 10.616], [1.074, 0.466, 9.781], [1.544, 5.394, 9.695], [2.07, 8.764, 9.069], [3.478, 0.599, 7.746], [8.276, 1.119, 9.351], [9.495, 1.655, 4.529], [1.082, 7.509, 0.68], [9.327, 2.387, 7.478], [10.693, 10.593, 7.285], [6.368, 8.541, 4.842], [8.483, 4.167, 9.492], [3.388, 5.772, 7.799], [2.347, 4.898, 5.459], [6.448, 2.901, 0.618], [10.096, 6.731, 8.733], [0.42, 10.06, 1.811], [0.768, 7.196, 3.798], [9.215, 9.275, 3.467], [4.502, 7.869, 9.607], [2.814, 10.163, 0.948], [2.925, 2.98, 9.06], [1.383, 5.076, 2.005], [3.376, 9.625, 3.708], [5.985, 4.296, 8.55], [5.97, 6.949, 7.254], [3.023, 9.073, 6.558], [5.271, 0.725, 5.157], [8.709, 3.809, 2.298], [5.897, 1.691, 8.742], [6.793, 5.904, 2.263], [3.699, 7.221, 1.691], [3.789, 7.019, 4.579], [9.024, 4.84, 5.645], [9.711, 5.653, 0.435], [7.187, 6.529, 10.219], [5.76, 9.932, 7.569], [4.997, 0.671, 2.201], [4.016, 4.572, 2.943], [7.77, 8.821, 8.733]], "Sn": [[4.962, 6.438, 3.011], [6.97, 1.273, 1.704], [10.076, 2.469, 2.733], [5.512, 6.215, 9.095], [5.351, 9.998, 3.807], [3.93, 9.431, 8.379], [7.538, 2.936, 8.27], [4.553, 2.614, 2.673], [2.243, 8.263, 4.844], [8.874, 7.643, 10.008], [4.973, 1.642, 6.89], [9.239, 9.941, 1.531], [10.665, 6.581, 2.004], [10.417, 4.758, 9.407], [7.116, 8.599, 6.721], [2.394, 3.88, 7.341], [1.183, 9.434, 0.011], [10.198, 1.073, 8.784], [2.13, 4.129, 3.668], [6.794, 10.53, 9.349], [10.162, 6.486, 5.315]]}}, "structure_relaxed_by_dft": {"cubic_cell_side_angstrom": 10.775, "positions_angstrom": {"In": [[7.691, 4.775, 0.643], [1.824, 0.208, 6.574], [1.837, 2.182, 10.703], [4.793, 3.215, 10.002], [7.716, 7.847, 3.245], [2.035, 0.241, 2.806], [9.81, 9.921, 5.396], [4.513, 8.968, 0.779], [10.388, 3.191, 5.952], [7.655, 4.611, 3.935], [4.551, 5.648, 6.07], [1.517, 6.934, 8.203], [7.456, 1.248, 4.999], [2.701, 5.876, 0.524]], "O": [[5.787, 8.49, 2.417], [0.906, 7.42, 6.277], [8.917, 7.924, 5.919], [3.597, 2.718, 0.899], [6.012, 5.624, 4.645], [6.478, 2.72, 3.37], [8.006, 10.443, 6.279], [9.011, 1.202, 1.589], [2.914, 2.2, 3.752], [7.199, 0.035, 3.312], [9.197, 6.304, 3.484], [9.906, 9.474, 10.299], [6.798, 2.596, 6.415], [0.215, 3.782, 4.017], [1.406, 2.258, 6.541], [0.465, 4.659, 7.458], [4.175, 3.394, 6.491], [8.906, 7.917, 1.314], [0.033, 2.818, 9.844], [1.03, 1.971, 1.923], [1.087, 10.103, 4.757], [4.906, 10.357, 10.035], [7.293, 10.305, 0.602], [4.599, 5.243, 10.621], [1.076, 0.467, 9.785], [1.543, 5.395, 9.695], [2.075, 8.771, 9.078], [3.477, 0.593, 7.75], [8.279, 1.113, 9.345], [9.504, 1.644, 4.526], [1.084, 7.513, 0.672], [9.331, 2.382, 7.478], [10.692, 10.584, 7.29], [6.366, 8.542, 4.847], [8.483, 4.17, 9.492], [3.387, 5.781, 7.803], [2.35, 4.91, 5.467], [6.463, 2.897, 0.605], [10.091, 6.737, 8.732], [0.419, 10.048, 1.818], [0.778, 7.197, 3.794], [9.219, 9.275, 3.472], [4.51, 7.869, 9.606], [2.815, 10.171, 0.949], [2.934, 2.982, 9.063], [1.382, 5.08, 2.01], [3.378, 9.627, 3.709], [5.994, 4.306, 8.54], [5.975, 6.962, 7.257], [3.022, 9.064, 6.563], [5.262, 0.723, 5.158], [8.711, 3.807, 2.301], [5.9, 1.695, 8.75], [6.799, 5.909, 2.264], [3.698, 7.22, 1.689], [3.792, 7.022, 4.579], [9.014, 4.829, 5.655], [9.72, 5.643, 0.441], [7.197, 6.533, 10.22], [5.762, 9.94, 7.567], [4.994, 0.673, 2.197], [4.02, 4.58, 2.932], [7.764, 8.826, 8.74]], "Sn": [[4.966, 6.444, 3.01], [6.966, 1.273, 1.703], [10.085, 2.473, 2.737], [5.526, 6.217, 9.096], [5.353, 9.999, 3.811], [3.934, 9.432, 8.378], [7.543, 2.935, 8.269], [4.547, 2.616, 2.673], [2.243, 8.262, 4.842], [8.877, 7.659, 10.007], [4.972, 1.64, 6.896], [9.241, 9.946, 1.541], [10.671, 6.588, 2.004], [10.416, 4.763, 9.408], [7.122, 8.605, 6.725], [2.395, 3.888, 7.348], [1.18, 9.44, 0.011], [10.203, 1.069, 8.786], [2.135, 4.147, 3.676], [6.789, 10.536, 9.353], [10.167, 6.475, 5.327]]}}, "run_times": ["melt and quench on the learned potential PET-MAD-S 1.6, 6 runs (98 atoms): 6,487 to 17,999 s each on 4 vCPUs (AMD EPYC).", "r²SCAN+rVV10 relaxation in VASP, 6 runs (98 atoms): 391 to 2,190 s each on 16 vCPUs (AMD EPYC, Intel Xeon).", "r²SCAN response to a field in VASP, 4 runs (98 atoms): 2,115 to 4,206 s each on 16 vCPUs (AMD EPYC).", "r²SCAN+rVV10 force constants in VASP, 4 runs (98 atoms): 833 to 1,812 s each on 16 vCPUs (AMD EPYC, Intel Xeon).", "r²SCAN+rVV10 elastic constants in VASP, 6 runs (98 atoms): 1,360 to 2,869 s each on 16 vCPUs (AMD EPYC, Intel Xeon).", "HSE06 levels in VASP, 4 runs (98 atoms): 225 to 320 s each on 16 vCPUs (AMD EPYC, Intel Xeon).", "r²SCAN optical spectrum in VASP, 4 runs (98 atoms): 1,188 to 1,958 s each on 16 vCPUs (AMD EPYC, Intel Xeon)."]}